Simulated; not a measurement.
{"formula": "InTiMoO6", "space_group": "P4_2nm", "property": "altermagnetism and spin splitting", "method": {"name": "r²SCAN+U (U = 1.4 eV on Ti and 2.7 eV on Mo)", "program": "dft", "known_error": "Its classing of a given order agreed with a second analysis for all 137 antiferromagnets in our tests, so it is as sure as the calculated order and structure."}, "notes": ["The remaining notes are on the crystal's structure and ground state.", "The gap in r²SCAN+U may be too narrow, but a U on Mo or W can also open a gap in a crystal that is really a metal.", "r²SCAN+U can choose the wrong magnetic order, or give one to a crystal that really has none.", "A U can give moments to a compound with one d electron that really has none, as it does the metal SrVO₃, and VO₂, whose ions really pair."], "values": {"is_altermagnet": false, "largest_spin_moment_within_a_sphere_μB": 0.55, "best_other_order_less_best_altermagnet_meV_per_magnetic_atom": -0.6}, "structure": {"cell": {"a": 4.676, "c": 9.444}, "sites": [["In", "2a", 0, 0, 0], ["Ti", "2a", 0, 0, 0.339], ["Mo", "2a", 0, 0, 0.6665], ["O", "4c", 0.1833, 0.1833, 0.498], ["O", "4c", 0.2079, 0.2079, 0.8224], ["O", "4c", 0.2119, 0.2119, 0.1785]], "relaxed_in": "r²SCAN+U (U = 1.4 eV on Ti and 2.7 eV on Mo)", "starting_structure": "a calculated one from the Alexandria database"}, "ground_state": {"method": "r²SCAN+U", "program": "dft", "energy_above_hull_meV_per_atom": 30, "magnetic_order": "antiferromagnetic"}, "notes_on_the_results": {"notes": ["In the calculated order, spins are opposed in all of the Mo–Mo pairs at 4.68 Å and in half at 5.76 Å. The real crystal's pattern can be another.", "It isn't an altermagnet, since a translation takes one spin's atoms to the other's, which makes the two spins' bands the same at every k-point. Of the orders that were searched, the best altermagnet lies 0.6 meV per Mo higher."]}}